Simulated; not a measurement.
{"formula": "BaAgScSe3", "space_group": "Cmcm", "property": "spin–orbit splittings at the band edges", "method": {"name": "r²SCAN with spin–orbit coupling", "program": "dft", "known_error": "In our tests on 11 semiconductors with no atom heavier than tellurium, r²SCAN's split-off energies were typically 5% under the measured ones (in Carrier and Wei, arXiv:cond-mat/0403409), while its gaps are usually too narrow, and its spin splittings have had only one test against measurement (Sakano et al., arXiv:1205.3005)."}, "notes": ["The bands, and so the gap, were made self-consistent with spin–orbit coupling, with no atom moved.", "The crystal has an inversion, which with time reversal keeps every level twofold, so no band's spins are split.", "Coordinates of k are in the reciprocal axes of the conventional cell.", "The remaining notes are on the crystal's structure and ground state.", "r²SCAN+rVV10 puts Cu's and Ag's filled d levels too high, so such a compound's gap is typically 0.6 to 1.1 eV too narrow, and can close."], "caution": "Some of these results are doubtful; see the notes after them.", "structure": {"cell": {"a": 4.149, "b": 13.963, "c": 10.398}, "sites": [["Ag", "4c", 0, 0.4651, 0.25], ["Ba", "4c", 0, 0.7517, 0.25], ["Sc", "4a", 0, 0, 0], ["Se", "4c", 0, 0.0759, 0.25], ["Se", "8f", 0, 0.3679, 0.0404]], "relaxed_in": "r²SCAN+rVV10", "starting_structure": "a calculated one from the Alexandria database"}, "values": {"r²SCAN_gap_without_the_coupling_eV": 1.19, "r²SCAN_gap_with_the_coupling_eV": 1.11, "valence_top_at": "Γ", "conduction_bottom_at": "zone-boundary point k = (0, 1, 0)", "valence_spin_splitting_meV": 0, "valence_spin_splitting_coefficient_α_eV_Å": 0, "conduction_spin_splitting_meV": 0, "conduction_spin_splitting_coefficient_α_eV_Å": 0}, "ground_state": {"method": "r²SCAN+rVV10", "program": "dft", "energy_above_hull_meV_per_atom": 27, "magnetic_order": "none"}, "notes_on_the_results": {"notes": ["Without the coupling, the valence edge at Γ has three levels within 309 meV. With it, the second pair of levels there lies 158 meV lower than the first, and the third 480 meV lower. The closest fit to one threefold level has a split-off energy of 324 meV. That doesn't count as a value, since levels so far apart may be unrelated, and fit by chance.", "Without the coupling, the conduction edge isn't a threefold level that lies clear of the other bands, so it gets no split-off energy.", "The remaining notes are on the crystal's structure and ground state.", "The crystal lies 27 meV per atom above another structure of this formula, one from OQMD in space group Pnma."]}, "run_times": {"this_property": ["r²SCAN single point, 2 runs (12 atoms): 9 s (48 k-points) and 16 s (144 k-points) on 4 vCPUs (AMD EPYC).", "r²SCAN single point with band energies, 2 runs (12 atoms, 48 k-points): 10 s (bands at 8 k-points) and 23 s (bands at 52 k-points) on 4 vCPUs (AMD EPYC).", "r²SCAN+SOC single point with band energies (12 atoms, 48 k-points, with a search for the band edges over many further k-points): 27 s on 16 vCPUs (Intel Xeon).", "Together these used 11 vCPU-minutes."]}}